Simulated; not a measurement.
{"series": "Guests making the same hops into vacancies of amorphous Ru₇₀Ta₃₀, in which only the guest changes", "guest": "Pt", "host": "amorphous Ru₇₀Ta₃₀", "what": "One Pt atom on a site of Ru, hopping into a vacancy of that site's element beside it. A real glass needn't diffuse by vacancies, which can close up, above all when it's warm.", "method": "Plane-wave PAW DFT in our DFT code, in neutral cells at the host's own lattice, with a Gaussian smearing of 0.1 eV and no vibrational terms. r²SCAN relaxed the atoms to about 0.025 eV/Å, and ran climbing-image elastic bands to 0.06, at the one k-point (¼, ¼, ¼) and without the program's default test that a top has only one unstable direction. Its energies are single points with a search for lower electronic states, on a shifted 2×2×2 mesh, with a smooth cutoff centred on 570 eV, and are extrapolated to no smearing. PBEsol and RPBE have the same structures, scaled to the host's volume in that functional, with no relaxation or search of their own, so a very low barrier can come out negative. They start from r²SCAN's state, or for a foreign guest from V to Ni afresh, with a moment on it.", "search": "The learned potential PET-MAD-S 1.6 tried 24 random vacancies, each with up to three of its nearest like atoms. 16 stayed open at both ends of a hop with a barrier, and each took its easiest such hop. r²SCAN ran 12 of them for the host's own atom, and these are among those that it confirmed. So they aren't a fair sample of all its sites, and probably favour that atom over a guest. A guest starts from that atom's band. The potential also relaxed three bowed paths for it, and r²SCAN ran the lowest that went another way, if that was about as low. Other neighbours' hops, and the vacancy's way back round the guest, weren't tried.", "definitions": "The substitution energy is that of exchanging a host atom for the guest, with both elements as reservoirs. It and the binding count from any lower state to which the host relaxed once its atom was put back (host_settled_by_eV). A vacancy's formation energy is against its own element too. The binding is positive where the guest makes the vacancy cheaper to form. The barrier is the path's top over its start. The activation over the host's own atom is the guest's barrier, less that atom's on the same hop and less the binding. An element's reference is its crystal, relaxed in each functional: face-centred cubic Pt; hexagonal close-packed Ru. A rate is (kT/h) exp(−barrier/kT), with that prefactor assumed, for a guest that is already at the start. It ignores the hop back, and so is no rate of diffusion. Neighbours lie within 0.45 Å of the sum of the two covalent radii. Charges and volumes are Bader's, and are null where the program warned of unstable basins at or beside the guest, and for Be, whose charges proved erratic. Moments are Hirshfeld's, and in a host that is otherwise no magnet a small one on the cell alone may be an artefact. atoms_near lists those within 3.6 Å of the guest, by their x, y and z from it in Å. band is at the one k-point, and gives each image's distance of the guest from its start in Å, and its energy in eV. Of the other bands, an unfinished one was usually stopped as too high, so its top is no saddle, and one to no well ends under 0.05 eV below its top. band's_warnings are the program's own codes. estimated_change_at_a_relaxed_volume_eV comes from the pressures and the bulk modulus, and isn't included in any value.", "lab_check": "This missed its check. In 14 cases in glasses of metals alone, changes between guests in the main method's mean activation over the host's own atom were set against those in measured activation energies of diffusion (Hahn et al., 1987; Dörner and Mehrer, 1991; Sharma et al., 1994; Faupel et al., 2003). They were off by a mean of 0.28 eV, or 99% of their measured size, and 3 of the 6 over 0.3 eV had the right sign. No barrier, binding, substitution energy or vacancy's energy was checked by itself.", "known_errors": "Sites differ, and one guest's barriers in one host scatter by a median 60% of their mean. A missed path leaves a barrier too high. Twice as many bowed paths from another seed moved 48 barriers by a mean of 0.000 eV (0.0% of their mean size). Going from the one k-point to the mesh moved 1309 barriers of voids and vacancies by a mean of 0.05 eV (5% of their mean size), and a 3×3×3 mesh then moved 16 voids' barriers by a mean of 0.02 eV (1% of their mean size). VASP's r²SCAN, on the same structures, differed from 23 barriers by a mean of 0.005 eV (0.5% of their mean size). The test of a top's order left 13 voids' barriers unchanged, 12 of them in metallic glasses. Three more, in trial cells of nitrides, gave no comparison, as the repeat found a lower start. No larger cell was tried.", "the_host": {"cells": "3 periodic cells with no surface, chosen from four or five for a low energy and no strong Bragg peak, though so small a cell can be partly ordered or demixed. Learned potentials quenched them from the melt (NEP89, under 1 GPa, at about 100 K/ps; PET-MAD-S 1.6 at about 60 K/ps). The learned PET-MAD-S 1.6 annealed each briefly and kept whichever of 460 or more local disturbances, swaps of unlike atoms among them, lowered it, and r²SCAN relaxed it to about zero stress. Such a glass can still settle further, and a deposited film can be more porous, less pure or crystalline.", "atoms_in_a_cell": {"Ru": 70, "Ta": 30}, "in_r²SCAN_without_spin": {"density_g_cm3": 13.65, "one_cell's_rough_bulk_modulus_GPa": 280, "states_at_the_Fermi_level_per_eV_and_atom": 0.82, "mean_Bader_charges_e": {"Ru": -0.55, "Ta": 1.28}}}, "over_the_hops": {"on_Ru_sites": {"substitution_energy_eV": {"count": 4, "mean": {"r²SCAN": -0.44, "PBEsol": -0.45, "RPBE": -0.41}, "r²SCAN's_range": [-0.54, -0.2], "r²SCAN's_standard_error": 0.08, "methods'_agreement_beyond_0.05_eV": {"on_each_member's_sign": {"agree": 4, "disagree": 0}, "on_each_pair's_order": {"agree": 3, "disagree": 0, "too_close_to_tell": 3}}}, "binding_to_the_vacancy_eV": {"count": 4, "mean": {"r²SCAN": 0.17, "PBEsol": 0.15, "RPBE": 0.16}, "r²SCAN's_range": [0.02, 0.27], "r²SCAN's_standard_error": 0.05, "methods'_agreement_beyond_0.05_eV": {"on_each_member's_sign": {"agree": 3, "disagree": 0, "too_close_to_tell": 1}, "on_each_pair's_order": {"agree": 3, "disagree": 0, "too_close_to_tell": 3}}}, "barrier_eV": {"count": 4, "mean": {"r²SCAN": 0.3, "PBEsol": 0.26, "RPBE": 0.25}, "r²SCAN's_range": [0.13, 0.57], "r²SCAN's_standard_error": 0.1, "methods'_agreement_beyond_0.05_eV": {"on_each_member's_sign": {"agree": 4, "disagree": 0}, "on_each_pair's_order": {"agree": 3, "disagree": 0, "too_close_to_tell": 3}}}, "activation_over_the_host's_own_atom_eV": {"count": 4, "mean": {"r²SCAN": -0.36, "PBEsol": -0.29, "RPBE": -0.31}, "r²SCAN's_range": [-0.64, -0.16], "r²SCAN's_standard_error": 0.11, "methods'_agreement_beyond_0.05_eV": {"on_each_member's_sign": {"agree": 4, "disagree": 0}, "on_each_pair's_order": {"agree": 5, "disagree": 0, "too_close_to_tell": 1}}}}}, "hops": [{"hop": 1, "cell": 1, "between_sites_of": "Ru", "barrier_eV": {"r²SCAN": 0.13, "PBEsol": 0.19, "RPBE": 0.11}, "end_over_start_eV": {"r²SCAN": -1.12, "PBEsol": -1.12, "RPBE": -1.04}, "substitution_energy_eV": {"r²SCAN": -0.52, "PBEsol": -0.52, "RPBE": -0.47}, "binding_to_the_vacancy_eV": {"r²SCAN": 0.19, "PBEsol": 0.2, "RPBE": 0.2}, "activation_over_the_host's_own_atom_eV": {"r²SCAN": -0.16, "PBEsol": -0.12, "RPBE": -0.16}, "barrier_of_the_host's_own_atom_eV": {"r²SCAN": 0.1, "PBEsol": 0.12, "RPBE": 0.08}, "vacancy's_formation_energy_with_no_guest_eV": {"r²SCAN": 2.26, "PBEsol": 2.39, "RPBE": 2.13}, "log10_of_the_hop's_rate_per_s": {"100 °C": {"r²SCAN": 11.1, "PBEsol": 10.4, "RPBE": 11.4, "spread": 1.0}, "400 °C": {"r²SCAN": 12.1, "PBEsol": 11.7, "RPBE": 12.3, "spread": 0.6}}, "in_r²SCAN": {"with_no_vacancy": {"distance_from_the_site_Å": 0.1, "neighbours": {"Ru": {"count": 7, "shortest_Å": 2.55, "mean_Å": 2.71}, "Ta": {"count": 4, "shortest_Å": 2.63, "mean_Å": 2.81}}, "charge_e": -1.0, "volume_Å³": 17.8, "moment_μB": 0.0}, "at_the_start": {"neighbours": {"Ru": {"count": 6, "shortest_Å": 2.54, "mean_Å": 2.77}, "Ta": {"count": 5, "shortest_Å": 2.67, "mean_Å": 2.93}}, "charge_e": -1.03, "volume_Å³": 19.9, "moment_μB": 0.0, "atoms_near": "Ru 2.50 -0.20 0.39; Ru -1.78 1.55 1.02; Ta -0.61 -0.79 -2.48; Ru -2.56 0.02 -0.91; Ta 0.14 -2.76 -0.16; Ru -0.74 2.11 -1.73; Ta 1.27 2.57 -0.15; Ta -2.05 -1.31 1.56; Ru 1.97 0.82 -1.96; Ru 1.80 -1.76 -1.79; Ta 1.85 1.41 2.53; Ru -0.77 0.79 3.32; Ru -2.19 -2.60 -1.13"}, "at_the_top": {"neighbours": {"Ru": {"count": 7, "shortest_Å": 2.56, "mean_Å": 2.92}, "Ta": {"count": 4, "shortest_Å": 2.61, "mean_Å": 2.84}}, "charge_e": -0.94, "volume_Å³": 20.2, "moment_μB": 0.0, "atoms_near": "Ru 2.42 0.60 -0.57; Ta -2.36 -0.73 0.85; Ru -1.51 2.14 0.17; Ta -0.09 -2.45 -1.08; Ta 1.51 2.02 1.59; Ru 2.34 -1.85 0.14; Ru -0.87 1.31 2.54; Ru -0.31 -2.74 1.26; Ru -2.53 0.63 -1.60; Ta -0.54 -0.07 -3.06; Ru 1.73 -1.14 -2.46; Ta 1.16 3.23 -1.00"}, "moving_most_across_the_top": "the guest", "at_the_end": {"neighbours": {"Ru": {"count": 8, "shortest_Å": 2.62, "mean_Å": 2.77}, "Ta": {"count": 4, "shortest_Å": 2.74, "mean_Å": 2.88}}, "charge_e": -1.02, "volume_Å³": 19.0, "moment_μB": 0.0}, "jump_Å": 2.2, "neighbours_left_behind": 6, "other_atoms_that_moved_over_1_Å": [], "band": [[0.0, 0.0], [0.2, 0.04], [0.6, 0.08], [1.0, 0.15], [1.5, -0.18], [2.0, -0.93], [2.2, -1.13]], "moved_with_spin": false, "rise_in_the_cell's_pressure_from_start_to_top_GPa": -0.05, "estimated_change_at_a_relaxed_volume_eV": {"barrier": 0.0}}}, {"hop": 2, "cell": 1, "between_sites_of": "Ru", "barrier_eV": {"r²SCAN": 0.57, "PBEsol": 0.52, "RPBE": 0.49}, "end_over_start_eV": {"r²SCAN": 0.02, "PBEsol": -0.1, "RPBE": -0.01}, "substitution_energy_eV": {"r²SCAN": -0.52, "PBEsol": -0.51, "RPBE": -0.48}, "binding_to_the_vacancy_eV": {"r²SCAN": 0.27, "PBEsol": 0.26, "RPBE": 0.24}, "activation_over_the_host's_own_atom_eV": {"r²SCAN": -0.42, "PBEsol": -0.34, "RPBE": -0.36}, "barrier_of_the_host's_own_atom_eV": {"r²SCAN": 0.73, "PBEsol": 0.59, "RPBE": 0.6}, "vacancy's_formation_energy_with_no_guest_eV": {"r²SCAN": 1.23, "PBEsol": 1.34, "RPBE": 1.17}, "log10_of_the_hop's_rate_per_s": {"100 °C": {"r²SCAN": 5.2, "PBEsol": 5.9, "RPBE": 6.3, "spread": 1.1}, "400 °C": {"r²SCAN": 8.9, "PBEsol": 9.3, "RPBE": 9.5, "spread": 0.6}}, "in_r²SCAN": {"with_no_vacancy": {"distance_from_the_site_Å": 0.1, "neighbours": {"Ru": {"count": 9, "shortest_Å": 2.63, "mean_Å": 2.85}, "Ta": {"count": 4, "shortest_Å": 2.65, "mean_Å": 2.9}}, "charge_e": -0.93, "volume_Å³": 18.0, "moment_μB": 0.0}, "at_the_start": {"neighbours": {"Ru": {"count": 8, "shortest_Å": 2.68, "mean_Å": 2.86}, "Ta": {"count": 4, "shortest_Å": 2.65, "mean_Å": 2.86}}, "charge_e": -0.95, "volume_Å³": 19.7, "moment_μB": 0.0, "atoms_near": "Ta -2.17 -0.90 -1.21; Ta 1.42 1.81 1.32; Ru 2.02 -1.59 0.77; Ru -1.20 1.95 1.48; Ru 1.75 -1.14 -1.84; Ru -2.28 -0.50 1.54; Ru 0.08 -2.74 -0.79; Ta -0.42 -2.26 1.82; Ru -0.84 0.58 -2.83; Ru 0.07 0.00 3.02; Ru 2.92 0.72 -0.43; Ta 1.42 1.63 -2.36"}, "at_the_top": {"neighbours": {"Ru": {"count": 6, "shortest_Å": 2.69, "mean_Å": 2.94}, "Ta": {"count": 5, "shortest_Å": 2.63, "mean_Å": 2.98}}, "charge_e": -0.91, "volume_Å³": 20.7, "moment_μB": 0.0, "atoms_near": "Ta 1.70 0.81 1.83; Ta -1.83 -1.65 -0.99; Ru -0.88 1.28 2.20; Ru -0.52 -0.12 -2.66; Ru -1.86 -1.28 1.87; Ru 1.92 -1.60 -1.56; Ta 1.69 1.06 -2.18; Ru -2.92 0.82 0.71; Ta -2.30 1.59 -1.52; Ru 3.24 0.27 -0.25; Ru 2.42 -2.02 0.91; Ru 0.44 -3.28 -0.43; Ta 0.19 -2.64 2.26"}, "moving_most_across_the_top": "the guest", "at_the_end": {"neighbours": {"Ru": {"count": 8, "shortest_Å": 2.66, "mean_Å": 2.89}, "Ta": {"count": 4, "shortest_Å": 2.62, "mean_Å": 2.78}}, "charge_e": -1.02, "volume_Å³": 19.5, "moment_μB": 0.0}, "jump_Å": 1.86, "neighbours_left_behind": 6, "other_atoms_that_moved_over_1_Å": [], "band": [[0.0, 0.0], [0.0, 0.06], [0.1, 0.21], [0.1, 0.28], [0.4, 0.42], [0.8, 0.58], [1.1, 0.49], [1.6, 0.27], [1.9, 0.13], [1.9, 0.04], [1.9, -0.01]], "moved_with_spin": false, "rise_in_the_cell's_pressure_from_start_to_top_GPa": -0.09, "estimated_change_at_a_relaxed_volume_eV": {"barrier": 0.0}}}, {"hop": 3, "cell": 2, "between_sites_of": "Ru", "barrier_eV": {"r²SCAN": 0.27, "PBEsol": 0.18, "RPBE": 0.22}, "end_over_start_eV": {"r²SCAN": -1.26, "PBEsol": -1.43, "RPBE": -1.25}, "substitution_energy_eV": {"r²SCAN": -0.2, "PBEsol": -0.25, "RPBE": -0.19}, "binding_to_the_vacancy_eV": {"r²SCAN": 0.22, "PBEsol": 0.08, "RPBE": 0.17}, "activation_over_the_host's_own_atom_eV": {"r²SCAN": -0.64, "PBEsol": -0.47, "RPBE": -0.52}, "barrier_of_the_host's_own_atom_eV": {"r²SCAN": 0.7, "PBEsol": 0.56, "RPBE": 0.57}, "vacancy's_formation_energy_with_no_guest_eV": {"r²SCAN": 2.41, "PBEsol": 2.62, "RPBE": 2.3}, "log10_of_the_hop's_rate_per_s": {"100 °C": {"r²SCAN": 9.2, "PBEsol": 10.5, "RPBE": 9.9, "spread": 1.3}, "400 °C": {"r²SCAN": 11.1, "PBEsol": 11.8, "RPBE": 11.5, "spread": 0.7}}, "in_r²SCAN": {"with_no_vacancy": {"distance_from_the_site_Å": 0.1, "neighbours": {"Ru": {"count": 8, "shortest_Å": 2.55, "mean_Å": 2.63}, "Ta": {"count": 4, "shortest_Å": 2.6, "mean_Å": 3.12}}, "charge_e": -0.86, "volume_Å³": 17.0, "moment_μB": 0.0}, "at_the_start": {"neighbours": {"Ru": {"count": 7, "shortest_Å": 2.61, "mean_Å": 2.75}, "Ta": {"count": 3, "shortest_Å": 2.61, "mean_Å": 2.88}}, "charge_e": -0.83, "volume_Å³": 18.9, "moment_μB": 0.0, "atoms_near": "Ta 1.62 1.77 -1.02; Ru -1.45 -0.89 1.97; Ta -0.95 0.40 -2.45; Ru -0.72 -2.22 -1.35; Ru 1.13 -1.71 1.81; Ru 0.24 2.17 1.66; Ru -0.83 2.51 -0.77; Ru 1.38 -1.01 -2.23; Ru 2.82 -0.63 -0.08; Ru -2.56 1.84 0.90; Ta 2.46 0.81 2.15; Ru 1.75 -3.05 -0.39"}, "at_the_top": {"neighbours": {"Ru": {"count": 7, "shortest_Å": 2.63, "mean_Å": 2.81}, "Ta": {"count": 2, "shortest_Å": 2.6, "mean_Å": 2.64}}, "charge_e": -0.85, "volume_Å³": 19.7, "moment_μB": 0.0, "atoms_near": "Ta -0.33 0.03 -2.58; Ru -0.90 -1.20 2.16; Ta 2.11 1.37 -0.90; Ru -0.10 -2.41 -1.21; Ru -0.14 2.67 -0.47; Ru -1.91 1.68 1.05; Ru 0.91 1.90 1.78; Ru 1.64 -1.80 1.73; Ru 1.99 -1.22 -2.13; Ta -2.54 1.96 -1.49; Ru -3.33 -0.49 1.17"}, "moving_most_across_the_top": "the guest", "at_the_end": {"neighbours": {"Ru": {"count": 7, "shortest_Å": 2.63, "mean_Å": 2.82}, "Ta": {"count": 4, "shortest_Å": 2.61, "mean_Å": 2.89}}, "charge_e": -0.99, "volume_Å³": 19.7, "moment_μB": 0.0}, "jump_Å": 1.9, "neighbours_left_behind": 4, "other_atoms_that_moved_over_1_Å": ["Ru 1.1"], "band": [[0.0, 0.0], [0.1, 0.02], [0.4, 0.17], [0.7, 0.28], [0.9, 0.17], [1.1, -0.02], [1.2, -0.38], [1.4, -0.81], [1.6, -1.02], [1.7, -1.09], [1.9, -1.12]], "moved_with_spin": false, "rise_in_the_cell's_pressure_from_start_to_top_GPa": -0.24, "estimated_change_at_a_relaxed_volume_eV": {"barrier": -0.01}}}, {"hop": 4, "cell": 3, "between_sites_of": "Ru", "barrier_eV": {"r²SCAN": 0.21, "PBEsol": 0.16, "RPBE": 0.17}, "end_over_start_eV": {"r²SCAN": -1.06, "PBEsol": -1.08, "RPBE": -0.98}, "substitution_energy_eV": {"r²SCAN": -0.54, "PBEsol": -0.52, "RPBE": -0.49}, "binding_to_the_vacancy_eV": {"r²SCAN": 0.02, "PBEsol": 0.06, "RPBE": 0.04}, "activation_over_the_host's_own_atom_eV": {"r²SCAN": -0.2, "PBEsol": -0.23, "RPBE": -0.2}, "barrier_of_the_host's_own_atom_eV": {"r²SCAN": 0.39, "PBEsol": 0.33, "RPBE": 0.33}, "vacancy's_formation_energy_with_no_guest_eV": {"r²SCAN": 1.48, "PBEsol": 1.52, "RPBE": 1.36}, "log10_of_the_hop's_rate_per_s": {"100 °C": {"r²SCAN": 10.0, "PBEsol": 10.8, "RPBE": 10.6, "spread": 0.8}, "400 °C": {"r²SCAN": 11.5, "PBEsol": 12.0, "RPBE": 11.9, "spread": 0.5}}, "in_r²SCAN": {"with_no_vacancy": {"distance_from_the_site_Å": 0.1, "neighbours": {"Ru": {"count": 6, "shortest_Å": 2.63, "mean_Å": 2.69}, "Ta": {"count": 5, "shortest_Å": 2.52, "mean_Å": 2.78}}, "charge_e": -1.19, "volume_Å³": 18.1, "moment_μB": 0.0}, "at_the_start": {"neighbours": {"Ru": {"count": 5, "shortest_Å": 2.54, "mean_Å": 2.69}, "Ta": {"count": 5, "shortest_Å": 2.55, "mean_Å": 2.77}}, "charge_e": -1.19, "volume_Å³": 19.3, "moment_μB": 0.0, "atoms_near": "Ru -1.66 -1.78 -0.75; Ta -0.53 1.37 -2.09; Ru 2.50 -0.45 0.67; Ru -1.10 1.67 1.78; Ta 0.68 -0.10 2.60; Ru 0.60 -2.63 0.42; Ta 1.34 -1.64 -1.86; Ru 2.02 0.94 -1.83; Ta 1.19 2.63 0.27; Ta -2.78 0.87 0.03; Ru -1.56 3.18 -0.46"}, "at_the_top": {"neighbours": {"Ru": {"count": 5, "shortest_Å": 2.48, "mean_Å": 2.74}, "Ta": {"count": 5, "shortest_Å": 2.56, "mean_Å": 2.88}}, "charge_e": -1.15, "volume_Å³": 20.0, "moment_μB": 0.0, "atoms_near": "Ru -1.21 -1.42 -1.64; Ta 1.38 0.60 2.07; Ru 1.16 -2.34 -0.37; Ru -0.41 2.37 1.12; Ta 0.01 1.51 -2.27; Ta -2.32 1.44 -0.49; Ru 2.88 0.05 -0.03; Ru 0.28 -2.18 2.09; Ta -2.12 0.17 2.25; Ta 1.86 -1.05 -2.46"}, "moving_most_across_the_top": "the guest", "at_the_end": {"neighbours": {"Ru": {"count": 5, "shortest_Å": 2.69, "mean_Å": 2.84}, "Ta": {"count": 5, "shortest_Å": 2.62, "mean_Å": 2.79}}, "charge_e": -1.21, "volume_Å³": 20.3, "moment_μB": 0.0}, "jump_Å": 2.8, "neighbours_left_behind": 5, "other_atoms_that_moved_over_1_Å": ["Ta 1.1"], "band": [[0.0, 0.0], [0.4, 0.12], [1.0, 0.2], [1.8, -0.16], [2.3, -0.69], [2.7, -0.98], [2.8, -1.12]], "moved_with_spin": false, "rise_in_the_cell's_pressure_from_start_to_top_GPa": -0.3, "estimated_change_at_a_relaxed_volume_eV": {"barrier": -0.01}}}], "run_times": ["r²SCAN relaxations and elastic bands in our DFT code, for a hop into a vacancy, 3 runs (99 atoms): 30 to 74 s each on one H200.", "searches for lower electronic states, and single points in r²SCAN, PBEsol and RPBE, in our DFT code, 7 runs (99 to 100 atoms): 1,865 to 8,274 s each on 16 vCPUs (AMD EPYC, Intel Xeon).", "a search for paths on the learned potential PET-MAD-S 1.6, 4 runs (99 atoms): 460 to 523 s each on 4 vCPUs (Intel Xeon).", "r²SCAN relaxations and elastic bands in our DFT code, for a hop into a vacancy, 5 runs (99 atoms): 31 to 71 s each on one H100.", "searches for lower electronic states, and single points in r²SCAN, PBEsol and RPBE, in our DFT code, 8 runs (99 to 100 atoms): 57 to 188 s each on one H100.", "r²SCAN relaxations in our DFT code, of a guest on the host's site, 4 runs (100 atoms): 199 to 885 s each on 8 vCPUs (AMD EPYC, Intel Xeon).", "r²SCAN relaxation of an element's crystal in our DFT code, 2 runs (1 to 2 atoms): 10 to 26 s each on 8 vCPUs (AMD EPYC).", "PBEsol relaxation of an element's crystal in our DFT code, 2 runs (1 to 2 atoms): 7 to 16 s each on 8 vCPUs (AMD EPYC, Intel Xeon).", "RPBE relaxation of an element's crystal in our DFT code, 2 runs (1 to 2 atoms): 7 to 23 s each on 8 vCPUs (AMD EPYC)."]}